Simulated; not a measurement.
{"formula": "CuGa2AsS2", "space_group": "I-4m2", "property": "point defect", "of": {"defect": "S vacancy"}, "method": {"name": "HSE06 supercell at one k-point, with the atoms held where r²SCAN left them after a search in PBEsol, and corrected for its size", "program": "VASP 6.6.1, with our DFT code for the band gap and the permittivities, our DFT code for the step to the valence-band top, and pydefect 0.10.1 for the correction", "known_error": "Seven anion vacancies' levels were 0.5 eV from measured ones on average. Any check of this hybrid's levels against measurement, here or in the notes, used r²SCAN's step from the supercell's highest filled level to the valence-band top. None was repeated with the hybrid's own step, which is used here. That step is calculated in our DFT code, and is taken to be the same in VASP."}, "notes": ["The remaining notes are on the crystal's structure and ground state.", "r²SCAN puts Cu's and Ag's filled d levels too high, so such a compound's gap is typically 0.6 to 1.1 eV too narrow, and can close."], "caution": "Some of these results are doubtful; see the notes after them.", "structure": {"cell": {"a": 3.841, "c": 16.24}, "sites": [["Cu", "2a", 0, 0, 0], ["Ga", "4e", 0, 0, 0.3393], ["As", "2c", 0, 0.5, 0.25], ["S", "4f", 0, 0.5, 0.5782]], "relaxed_in": "r²SCAN", "starting_structure": "a calculated one, made by putting other elements into a structure from the Materials Project or the Crystallography Open Database and relaxing it with the learned potential PET-OMat"}, "values": {"host_band_gap_eV": 1.16, "stable_charges": [0, -1, -2], "transition_levels": [{"charges": "0/-1", "above_valence_band_eV": 0.54, "below_conduction_band_eV": 0.62}, {"charges": "-1/-2", "above_valence_band_eV": 1.12, "below_conduction_band_eV": 0.04}]}, "ground_state": {"method": "r²SCAN", "program": "our DFT code", "energy_above_hull_meV_per_atom": 39, "magnetic_order": "none"}, "notes_on_the_results": {"notes": ["Charges from +2 to −2 were calculated, in a supercell of 54 atoms whose images lie 11.5 Å apart. There, at one mean-value k-point, away from Γ, VASP relaxed twelve defect structures with PBEsol, and then, with r²SCAN, the best at each charge that the defect held. A relaxation stops, often at its first step in the second functional, once it is predicted to gain under 4 meV more in the first or 8 meV in the second, and that gain is counted. One that runs out of steps may have up to 50 meV left. The size correction (after Kumagai and Oba) uses a static permittivity of 9.9 to 11.4 by axis, from our DFT code's perturbation theory with r²SCAN. That functional gives this crystal a direct gap of only 0.40 eV, so the permittivity is a rough one, from a coarse k-mesh that avoids the points of high symmetry.", "VASP then ran HSE06 on three of the defect's structures and on the perfect cell, with the atoms held. Those are the states that were stable in r²SCAN or might become so, and the hybrid hasn't tested any other charge. The valence-band top is the perfect cell's highest level, moved by HSE06's own step from its k-point to the true top, and the gap of 1.2 eV is HSE06's by our DFT code. The step from the perfect cell's highest filled level to the valence-band top is 0.13 eV, by two HSE06 runs in our DFT code on r²SCAN's structures: the perfect supercell at its one k-point, and the crystal's own cell on a k-mesh. Having only one k-point shifts that level, usually downwards through the exact exchange, and counting the step from it cancels that error.", "As the Fermi level rises through the gap, the defect's charge goes from 0 to −1, then −2. (0/−1) lies 0.54 eV above the valence-band top and 0.62 eV below the conduction-band bottom. (−1/−2) lies 1.12 eV above the valence-band top and 0.04 eV below the conduction-band bottom. No positive state was found to be stable in the gap.", "Counting from the valence-band top, the study from r²SCAN's energies, in the same gap, has (0/−1) at 0.60 eV; (−1/−2) at 1.16 eV.", "At a charge of 0, its 2 nearest Cu (at first 2.30 Å away) move about 0.7 Å inwards, and its 2 nearest Ga (at first 2.34 Å away) move about 0.35 Å inwards. At a charge of −1, with one unpaired electron and 63% of the atoms' spin on two Ga and two Cu, its 2 nearest Cu (at first 2.30 Å away) move about 0.75 Å inwards, and its 2 nearest Ga (at first 2.34 Å away) move about 0.45 Å inwards. At a charge of −2, its 2 nearest Cu (at first 2.30 Å away) move about 0.35 Å outwards, and its 2 nearest Ga (at first 2.34 Å away) move about 0.7 Å inwards.", "That near the conduction-band bottom, and at so high a charge, (−1/−2) may not lie in the gap at all, given the error of the correction for the cell's size."]}, "run_times": {"this_property": ["Our DFT code, r²SCAN single point (6 atoms, 72 k-points): 6 s on 4 vCPUs (AMD EPYC).", "Our DFT code, HSE06 single point (6 atoms, 147 k-points): 26 s on 16 vCPUs (AMD EPYC).", "Our DFT code, r²SCAN single point with band energies (6 atoms, 144 k-points, bands at 4 k-points): 7 s on 4 vCPUs (AMD EPYC).", "Our DFT code, r²SCAN DFPT permittivity and Born charges with their ground state (6 atoms, 64 k-points): 2.8 min on 4 vCPUs (AMD EPYC).", "Our DFT code, r²SCAN DFPT Γ-point phonons with their ground state (6 atoms, 64 k-points): 12 min on 4 vCPUs (AMD EPYC).", "pydefect, finite-size charge corrections, 13 runs: 2 to 3 s each on 4 vCPUs, summing to 27 s.", "Our DFT code, HSE06 single point of the perfect supercell for the step to the valence-band top (54 atoms, 1 k-point): 12 s on 16 vCPUs (Intel Xeon).", "Our DFT code, HSE06 single point with band edges for the step to the valence-band top (6 atoms, 147 k-points): 10 s on 16 vCPUs (Intel Xeon).", "Its runs, timed or not, include those on the perfect crystal, and the semilocal search for the defect's structures."]}}